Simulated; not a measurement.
{"formula": "ThSi2", "space_group": "I4_1/amd", "property": "orbital make-up of the electronic states", "method": {"name": "r²SCAN, with Löwdin's projections of the states", "program": "our DFT code", "known_error": "In our tests on 61 crystals, our DFT code and VASP agreed within 0.05 eV on a centre and 1 point on a share nine times in ten, but another choice of orbitals often changes a share by 10 to 60% of itself, and typically moves a centre by 0.1 eV, or by 0.3 for an early metal's d and 0.7 for a metal's p."}, "notes": ["Our DFT code projects the states on free atoms' orbitals, made orthogonal by Löwdin's method, and our own script averages over energy, so counts and shares are approximate.", "A shell's centre is the mean energy of the middle 80% of its filled states, over all its element's atoms, and its marks are the means around their 10% and 90% points. Its count includes its share of the bonds, so a formally empty shell has one too.", "Energies are from the Fermi level, and states are counted down to −12 eV, or −17 for Th 6d and Si 3p. A shell may have gaps between its marks, so its centre is a mean and needn't be a level. Weight in a distant band can pull a mark far out, and the centre too.", "Densities of states are of both spins, and are converged to about 5%, except beside narrow peaks and in dips. Those at the Fermi level are averaged over about 0.1 eV, so beside a steep edge they take in its tail.", "The rest of the states lies in shells that aren't named, such as most elements' outer s, or in no orbital, as between the atoms. Most metals' empty p shells aren't projected on, so their neighbours' counts and shares take in part of that weight.", "The d shell of Th is wide enough to take in part of the neighbours' states, so its weight in the filled states and at the Fermi level can be too high.", "The f shell of Th is empty in the free atom, so its count is mixed in from other states, and its weight in the filled states and at the Fermi level depends much on the projection.", "These states are calculated without spin–orbit coupling, which would split Th 5f and Th 6d.", "The remaining notes are on the crystal's structure and ground state.", "A real form can lie above another if it is made at high pressure or temperature. DFT can also misrank two forms, as r²SCAN puts rutile above anatase, and hcp Co above bcc."], "caution": "The crystal's structure or ground state is in some doubt; see the notes after the results.", "structure": {"origin_choice": 2, "cell": {"a": 4.132, "c": 14.425}, "sites": [["Th", "4a", 0, 0.75, 0.125], ["Si", "8e", 0, 0.25, 0.2917]], "relaxed_in": "r²SCAN", "starting_structure": "a measured one from the Crystallography Open Database"}, "values": {"filled_shells": {"Th 6d": {"electrons_per_atom": 2.8, "centre_eV": -3.13, "lower_mark_eV": -8.8, "upper_mark_eV": -0.6}, "Th 5f": {"electrons_per_atom": 0.6, "centre_eV": -1.42, "lower_mark_eV": -5.6, "upper_mark_eV": -0.1}, "Si 3p": {"electrons_per_atom": 2.7, "centre_eV": -4.03, "lower_mark_eV": -8.2, "upper_mark_eV": -1.3}}, "states_at_the_fermi_level_per_eV_per_atom": 0.68, "mean_states_per_eV_per_atom_in_ranges_from_the_fermi_level": {"−1.5 to 0 eV": 0.47, "−0.3 to 0 eV": 0.55, "0 to 0.3 eV": 0.76, "0 to 1.5 eV": 0.73}, "shares_at_the_fermi_level_percent": {"Th 5f": 28, "Si 3p": 26, "Th 6d": 26, "the rest": 20}, "states_at_the_fermi_level_per_eV_per_atom_of_its_element": {"Th 6d": 0.53, "Th 5f": 0.57, "Si 3p": 0.27}}, "ground_state": {"method": "r²SCAN", "program": "our DFT code", "energy_above_hull_meV_per_atom": 14, "magnetic_order": "none"}, "notes_on_the_results": {"notes": ["Within 1.5 eV of the Fermi level the density of states, per eV and atom and averaged over about 0.1 eV, is highest (1.31) at the upper end of that range. Within 1.5 eV of the Fermi level it is lowest (0.25) at −1.35 eV.", "The remaining notes are on the crystal's structure and ground state.", "The crystal lies 14 meV per atom above another structure of this formula, a measured one (COD 2310354) in space group P6/mmm."]}, "run_times": {"this_property": ["Our DFT code, r²SCAN single point with density of states (6 atoms, 9×9×9 k-mesh, 17×17×17 k-mesh for the density of states): 11 s on 16 vCPUs (AMD EPYC)."]}}